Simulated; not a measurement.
{"formula": "Y2ScPt9", "space_group": "P4/mmm", "property": "orbital make-up of the electronic states", "method": {"name": "r²SCAN, with Löwdin's projections of the states", "program": "our DFT code", "known_error": "In our tests on 61 crystals, our DFT code and VASP agreed within 0.05 eV on a centre and 1 point on a share nine times in ten, but another choice of orbitals often changes a share by 10 to 60% of itself, and typically moves a centre by 0.1 eV, or by 0.3 for an early metal's d and 0.7 for a metal's p."}, "notes": ["Our DFT code projects the states on free atoms' orbitals, made orthogonal by Löwdin's method, and our own script averages over energy, so counts and shares are approximate.", "A shell's centre is the mean energy of the middle 80% of its filled states, over all its element's atoms, and its marks are the means around their 10% and 90% points. Its count includes its share of the bonds, so a formally empty shell has one too.", "Energies are from the Fermi level, and states are counted down to −12 eV, or −17 for Y 4d and Sc 3d. A shell may have gaps between its marks, so its centre is a mean and needn't be a level. Weight in a distant band can pull a mark far out, and the centre too.", "Densities of states are of both spins, and are converged to about 5%, except beside narrow peaks and in dips. Those at the Fermi level are averaged over about 0.1 eV, so beside a steep edge they take in its tail.", "The rest of the states lies in shells that aren't named, such as most elements' outer s, or in no orbital, as between the atoms. Most metals' empty p shells aren't projected on, so their neighbours' counts and shares take in part of that weight.", "The d shells of Y and Sc are wide enough to take in part of the neighbours' states, so their weight in the filled states and at the Fermi level can be too high.", "These states are calculated without spin–orbit coupling, which would split Pt 5d."], "structure": {"cell": {"a": 4.059, "c": 12.168}, "sites": [["Y", "2g", 0, 0, 0.3304], ["Sc", "1a", 0, 0, 0], ["Pt", "1c", 0.5, 0.5, 0], ["Pt", "2e", 0, 0.5, 0.5], ["Pt", "2h", 0.5, 0.5, 0.3296], ["Pt", "4i", 0, 0.5, 0.1586]], "relaxed_in": "r²SCAN", "starting_structure": "a calculated one from the Alexandria database"}, "values": {"filled_shells": {"Y 4d": {"electrons_per_atom": 2.2, "centre_eV": -3.38, "lower_mark_eV": -5.6, "upper_mark_eV": -0.6}, "Sc 3d": {"electrons_per_atom": 1.8, "centre_eV": -3.09, "lower_mark_eV": -5.6, "upper_mark_eV": -0.6}, "Pt 5d": {"electrons_per_atom": 9.0, "centre_eV": -3.14, "lower_mark_eV": -5.2, "upper_mark_eV": -1.1}}, "states_at_the_fermi_level_per_eV_per_atom": 0.74, "mean_states_per_eV_per_atom_in_ranges_from_the_fermi_level": {"−1.5 to 0 eV": 0.82, "−0.3 to 0 eV": 0.86, "0 to 0.3 eV": 0.52, "0 to 1.5 eV": 0.17}, "shares_at_the_fermi_level_percent": {"Pt 5d": 77, "Y 4d": 6, "Sc 3d": 3, "the rest": 13}, "states_at_the_fermi_level_per_eV_per_atom_of_its_element": {"Y 4d": 0.28, "Sc 3d": 0.28, "Pt 5d": 0.77}}, "ground_state": {"method": "r²SCAN", "program": "our DFT code", "energy_above_hull_meV_per_atom": 5, "magnetic_order": "none"}, "notes_on_the_results": {"notes": ["Within 1.5 eV of the Fermi level the density of states, per eV and atom and averaged over about 0.1 eV, is highest (1.03) at the lower end of that range. Within 1.5 eV of the Fermi level it is lowest (0.026) at +1.10 eV."]}, "run_times": {"this_property": ["Our DFT code, r²SCAN single point with density of states (12 atoms, 243 k-points, 1,536-point k-mesh for the density of states): 22 s on 16 vCPUs (AMD EPYC)."]}}